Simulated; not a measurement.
{"formula": "SrCoF4", "space_group": "I4_1/a", "property": "band gap", "method": {"name": "HSE06, without phonons or spin–orbit coupling", "program": "dft", "known_error": "In our tests on 44 magnetic insulators of 3d metals, HSE06 missed the measured gap, mostly an edge of absorption, by 0.7 eV on average, and was usually too wide."}, "notes": ["Excitations within a partly filled d shell can absorb light far below this gap.", "Coordinates of k are in the reciprocal axes of the conventional cell.", "The remaining notes are on the crystal's structure and ground state.", "r²SCAN+U can choose the wrong magnetic order, or give one to a crystal that really has none."], "caution": "The crystal's structure or ground state is in some doubt; see the notes after the results.", "structure": {"origin_choice": 2, "cell": {"a": 5.464, "c": 11.523}, "sites": [["Sr", "4a", 0, 0.25, 0.125], ["Co", "4b", 0, 0.25, 0.625], ["F", "16f", 0.175, -0.0021, 0.2856]], "relaxed_in": "r²SCAN+U (U = 2.3 eV on Co)", "starting_structure": "a calculated one from the Alexandria database"}, "values": {"band_gap_eV": 5.66, "gap_type": "direct", "valence_top_at": "Γ", "conduction_bottom_at": "Γ", "least_direct_gap_eV": 5.66, "sizes_of_the_largest_moments_within_atomic_spheres_μB": {"Co": 2.59}}, "ground_state": {"method": "r²SCAN+U", "program": "dft", "energy_above_hull_meV_per_atom": 37, "band_gap_eV": 4.65, "magnetic_order": "antiferromagnetic"}, "notes_on_the_results": {"notes": ["The valence bands are as high at the zone-boundary point k = (0.5, 0.5, 0), to within 0.01 eV.", "The remaining notes are on the crystal's structure and ground state.", "Another structure of this formula, one built by analogy with a form of BaCoF₄, in space group Cmc2_1, lies 9 meV per atom below the crystal."]}, "run_times": {"this_property": ["HSE06 single point with band energies (12 atoms, 32 k-points, bands at 3 k-points, spin-polarised): 41 s on 16 vCPUs (AMD EPYC)."]}}